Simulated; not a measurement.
{"formula": "Rb4MgBr6", "space_group": "R-3c", "property": "refractive index and optical absorption", "method": {"name": "r²SCAN+rVV10 by independent particles, moved to HSE06's gap, without excitons, local fields, phonons or spin–orbit coupling", "program": "dft", "known_error": "In our tests on 54 crystals with direct gaps over 1.2 eV, it missed the refractive index measured below the gap by 3% on average, while Abbe numbers were about a quarter too high, and absorption near the edge was often only half the measured."}, "notes": ["The onsets rest on HSE06's gap, which is too narrow in such halides, and leave out excitons, which lower a real edge and so take back part of that error. In our tests on five, that gap lay from 1.5 eV under the measured edge of absorption to 0.3 above it.", "The remaining notes are on the crystal's structure and ground state.", "The gap of a halide in r²SCAN+rVV10 is typically 25 to 35% too narrow, by our tests."], "caution": "Some of these results are doubtful; see the notes after them.", "values": {"refractive_index_at_long_wavelengths": 1.68, "electronic_permittivity": 2.81, "refractive_index_at_589_nm": 1.7, "refractive_index_at_589_nm_by_polarisation": {"across c": 1.7, "along c": 1.71}, "birefringence_at_long_wavelengths": 0.008, "birefringence_at_589_nm": 0.008, "abbe_number": 38, "onset_of_direct_absorption_at_1_per_μm_eV": 5.31, "onset_above_band_gap_eV": 0.03, "onset_of_direct_absorption_at_10_per_μm_eV": 6.16, "direct_absorption_at_589_nm_per_μm": 0, "efficiency_of_an_ideal_solar_cell_0.5_μm_thick_by_direct_absorption_percent": 0.0}, "structure": {"cell": {"a": 12.833, "c": 16.159}, "sites": [["Rb", "6a", 0, 0, 0.25], ["Rb", "18e", 0.3724, 0, 0.25], ["Mg", "6b", 0, 0, 0], ["Br", "36f", 0.0273, 0.1852, 0.4031]], "relaxed_in": "r²SCAN+rVV10", "starting_structure": "a calculated one from the Alexandria database"}, "ground_state": {"method": "r²SCAN+rVV10", "program": "dft", "energy_above_hull_meV_per_atom": 0, "magnetic_order": "none"}, "notes_on_the_results": {"notes": ["Every transition is moved up by 0.62 eV, which makes the least direct gap 5.29 eV, as in HSE06. That is also its band gap, to within 0.02 eV.", "The transition across r²SCAN+rVV10's least direct gap, at Γ, is allowed: its Kane energy 2|p|²/m is 4.69 eV, as a mean over polarisations (7.0 across c and 0.00 along c). That is summed over the 4 transitions within about 0.03 eV of the lowest. Another strong transition lies only 0.12 eV higher, and isn't counted.", "Some polarisation reaches 1 per μm at 5.30 eV, and at 5.43 eV all of them do, a spread of 0.13 eV. By axis, it is first reached at 5.30 eV across c and 5.43 eV along c.", "Up to 12 eV, the mean ε₂, smoothed by 0.1 eV, has a peak of 4.6 at 9.0 eV.", "Spin–orbit coupling, which is left out, narrows the least direct gap by 0.16 eV, and may move the onsets by as much."]}, "run_times": {"this_property": ["HSE06 single point with band energies (22 atoms, 2×2×2 k-mesh, bands at 1 k-point): 22 s on 16 vCPUs (Intel Xeon).", "r²SCAN+rVV10 single point with independent-particle optics (22 atoms, 3×3×3 k-mesh, 219 bands, k·p interpolation between the k-points): 60 s on 4 vCPUs (Intel Xeon).", "r²SCAN+rVV10 single point with independent-particle optics (22 atoms, 3×3×3 k-mesh, 1 k-point for the optics, 70 empty bands): 38 s on 4 vCPUs (Intel Xeon).", "Together these used 12 vCPU-minutes."]}}